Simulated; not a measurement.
{"formula": "TbPtSb", "space_group": "F-43m", "property": "Mössbauer parameters", "of": {"nucleus": "121Sb"}, "method": {"name": "r²SCAN", "program": "our DFT code", "known_error": "In our tests its isomer shifts missed 16 measured ones by 0.5 mm/s on average, and its quadrupole couplings missed 83 measured ones of various elements, three of them Sb's, by 10% in the median."}, "notes": ["The parameters are for atoms at rest. Velocities are for the γ ray of 37.13 keV.", "The isomer shift is against InSb, from the density at the nucleus by a straight line that is fitted to the measured shifts of 16 sites. In our tests that line put InSb itself at +0.47 mm/s, and not at zero. How well it ranks similar crystals hasn't been tested. Any hyperfine field from the 4f moments of Tb is left out.", "The values leave out spin–orbit coupling.", "The remaining notes are on the crystal's structure and ground state.", "Tb is calculated as trivalent, with its 4f electrons held in the core, so their moment and levels are left out. Its PAW file is pslibrary's, regenerated with an added f projector that was set by agreement with VASP.", "The ground state's band edges weren't searched for again with spin–orbit coupling, so its gap with that may be too wide. The ground state's two gaps alone don't show whether spin–orbit coupling has inverted the bands.", "With spin–orbit coupling a gap in r²SCAN is usually too narrow, unless the bands are inverted, so it needn't be nearer the real one than the gap without.", "The ground state's values with spin–orbit coupling are our DFT code's without it, plus the changes that VASP finds in r²SCAN, since our DFT code can't add it with our PAW files that hold 4f electrons in the core."], "caution": "The crystal's structure or ground state is in some doubt; see the notes after the results.", "structure": {"cell": {"a": 6.59}, "sites": [["Tb", "4a", 0, 0, 0], ["Pt", "4c", 0.25, 0.25, 0.25], ["Sb", "4b", 0.5, 0.5, 0.5]], "relaxed_in": "r²SCAN", "starting_structure": "a calculated one from the Materials Project"}, "values": {"sites": {"Sb": {"isomer_shift_mm_per_s": 1.44, "quadrupole_coupling_mm_per_s": 0}}}, "ground_state": {"method": "r²SCAN", "program": "our DFT code", "energy_above_hull_meV_per_atom": 0, "magnetic_order_without_4f_moments": "none"}, "notes_on_the_results": {"notes": ["By Löwdin's projections, Sb's valence shell holds 1.56 s and 3.68 p electrons. These counts move charge from anions to cations, so they compare only between sites with like neighbours, and to about 0.03 electron. In a few test crystals an s electron was worth about −19 mm/s of shift, and a p electron +1.", "The remaining notes are on the crystal's structure and ground state.", "Without spin–orbit coupling, a narrow gap in r²SCAN of a compound of Sb, Te, Hg or Tl can be too wide as well as too narrow."]}, "run_times": {"this_property": ["Our DFT code, r²SCAN single point with electric field gradients (3 atoms, 8×8×8 k-mesh): 5 s on 4 vCPUs (AMD EPYC).", "Our DFT code, r²SCAN single point (3 atoms, 8×8×8 k-mesh): 5 s on 4 vCPUs (AMD EPYC).", "Together these used 40 vCPU-seconds."]}}